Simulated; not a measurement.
{"formula": "Cd2PtBr8", "space_group": "C2/m", "property": "spin–orbit splittings at the band edges", "method": {"name": "r²SCAN with spin–orbit coupling", "program": "dft", "known_error": "In our tests on 11 semiconductors with no atom heavier than tellurium, r²SCAN's split-off energies were typically 5% under the measured ones (in Carrier and Wei, arXiv:cond-mat/0403409), while its gaps are usually too narrow, and its spin splittings have had only one test against measurement (Sakano et al., arXiv:1205.3005)."}, "notes": ["The bands, and so the gap, were made self-consistent with spin–orbit coupling, with no atom moved.", "The crystal has an inversion, which with time reversal keeps every level twofold, so no band's spins are split.", "Coordinates of k are in the reciprocal axes of the conventional cell.", "The remaining notes are on the crystal's structure and ground state.", "In our tests on compounds of Rh, Ir, Pd, Pt or Au with oxygen or a halogen, the gap in r²SCAN+rVV10 was typically 30 to 50% narrower than HSE06's, which may itself be too wide.", "With spin–orbit coupling a gap in r²SCAN+rVV10 is usually too narrow, so it needn't be nearer the real one than the gap without."], "structure": {"cell": {"a": 13.954, "b": 7.064, "c": 6.764, "beta": 93.12}, "sites": [["Cd", "4i", 0.1537, 0, 0.4866], ["Pt", "2a", 0, 0, 0], ["Br", "4i", 0.1646, 0, 0.8762], ["Br", "4i", 0.3272, 0, 0.3889], ["Br", "8j", 0.054, 0.2454, 0.2449]], "relaxed_in": "r²SCAN+rVV10", "starting_structure": "a calculated one from the Alexandria database"}, "values": {"r²SCAN_gap_without_the_coupling_eV": 1.73, "r²SCAN_gap_with_the_coupling_eV": 1.59, "valence_top_at": "Γ", "conduction_bottom_at": "zone-boundary point k = (1, 0, 0)", "valence_spin_splitting_meV": 0, "valence_spin_splitting_coefficient_α_eV_Å": 0, "conduction_spin_splitting_meV": 0, "conduction_spin_splitting_coefficient_α_eV_Å": 0}, "ground_state": {"method": "r²SCAN+rVV10", "program": "dft", "energy_above_hull_meV_per_atom": 65, "magnetic_order": "none"}, "notes_on_the_results": {"notes": ["Without the coupling, the valence edge at Γ has three levels within 79 meV. With it, the second pair of levels there lies 179 meV lower than the first, and the third 216 meV lower. The closest fit to one threefold level has a split-off energy of 189 meV, with the reverse of the coupling's sign in p orbitals. That doesn't count as a value, since without the coupling another level lies only 169 meV beyond them, and may be among those pairs.", "Without the coupling, the conduction edge isn't a threefold level that lies clear of the other bands, so it gets no split-off energy."]}, "run_times": {"this_property": ["r²SCAN single point, 2 runs (11 atoms): 5 s (36 k-points) and 9 s (135 k-points) on 4 vCPUs (AMD EPYC).", "r²SCAN single point with band energies, 2 runs (11 atoms, 36 k-points): 5 s (bands at 79 k-points) and 7 s (bands at 59 k-points) on 16 vCPUs (AMD EPYC).", "r²SCAN single point with band energies (11 atoms, 36 k-points, bands at 30 k-points): 8 s on 4 vCPUs (AMD EPYC).", "r²SCAN+SOC single point with band energies (11 atoms, 36 k-points, with a search for the band edges over many further k-points): 9 s on 16 vCPUs (AMD EPYC).", "Together these used 7.1 vCPU-minutes."]}}